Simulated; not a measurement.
{"case": "O as an interstitial at the interface of GaP on Si(001)", "method": "The results below are calculated by density functional theory, and not measured. Each follows the name of its functional. The learned potential PET-MAD relaxed 128 starting structures. From its lowest, the roomiest holes and displacements of the best, r²SCAN in our DFT code (PAW, 500 eV, Gaussian smearing of 0.1 eV) relaxed 31 to 0.02 eV/Å on a shifted 3×3 k-mesh, and gave the listed sites' values on 7×7. The cell keeps the clean superlattice's size. HSE06, also in our DFT code, ran on the whole cell at r²SCAN's structures. Its value is its difference from r²SCAN on 3×3, added to r²SCAN's. Taking that on 2×2 instead moves the energies and shifts that are given by up to 0.01 eV. Band edges are the bulk crystal's in the same functional, placed in the cell by the potential at its atoms. For the lower density, only each region's lowest site, and any undistorted rival of a distorted one, were relaxed again by r²SCAN in a wider cell, with spin where they had it and values on 4×4. The meshes leave a change of under about 0.03 eV between the densities unresolved. A site has spin only where a moment is given. Nothing has spin–orbit coupling.", "check_against_measurements": "Eight partition energies, of B, P and As between Si or Ge and SiGe and of Be and Zn at junctions on GaAs and InP, were compared with values worked out from measured concentrations, after scaling to the measured alloy where that differed. r²SCAN had the preferred side right in all eight and missed them by 0.05 eV (root mean square), and HSE06 by 0.07 eV, against 0.12 eV for guessing no preference. Arsenic was tested only against Ge, and the values on Si are means over two ordered alloys, of which that with 25% Ge gave P no preference. No measurement tested the segregation energies to the interface itself, the shifts, the offsets, any interstitial, any other dopant or host, or any other sort of junction.", "numerical_checks": "In 13 cases at such junctions, r²SCAN single points in VASP came within 0.02 eV of our DFT code's for one segregation energy each and any shift, and a finer k-mesh moved those by up to 0.02 eV. A longer search found no lower site for that energy. In eight more, with Li, Na, Cu, Br, Tl, Pb, Sc and Cd, r²SCAN in VASP came within 0.03 eV.", "limits": "This is one ordered interface at 0 K, with one dopant atom in each cell. It has no steps, dislocations, vacancies, clusters or second phases, which can dominate a real sample, and nothing tests whether so much of the dopant would dissolve.", "interface": "Calculated figures here are r²SCAN's, unless another method is named. The cell is a coherent (001) superlattice of 27 Å of Si and 27 Å of GaP, in the diamond and zinc-blende structures, at r²SCAN's lattice constant of Si (a = 5.444 Å). The GaP is compressed by 0.1% in the plane. Each interface has one plane of Si and Ga in a chequered pattern, between a plane of Si and one of P, which keeps it neutral. The atoms and the period were relaxed in r²SCAN from the ideal lattice's sites. No other arrangement was tried, and there are no dislocations.", "definitions": "The segregation energy is that of the cell with O on the lowest site found at the interface, less that with it on the lowest found in one side's interior, both as an interstitial. It is negative where the dopant prefers the interface, which reaches from about 3.4 Å under the boundary to 3.4 Å over it. The boundary is the height at which Si, below, meets GaP. The energies in sites count from that lowest site at the interface. Every cell is neutral and has one dopant, so in an interior too the dopants form a sheet. Its carriers can pass to the other side, 1 to 2 nm away, so that reference isn't a bulk crystal's at a set Fermi level. The shift is the rise that the dopant gives to the bands of GaP against those of Si, from the electrostatic potential at each side's deep atoms, followed along its slope to the boundary. Only one of the cell's two interfaces is doped. An offset is the edge of GaP less that of Si. O was also tried in place of Si, with DFT only where the potential put that near the lowest. Sites that replace different atoms are compared at the chemical potentials that the crystals Si and GaP set. It wasn't tried in place of Ga or P, where it may lie lower.", "dopant_density_in_1e14_per_cm2": 1.69, "segregation_energy_eV": {"from the interior of Si": {"r2SCAN": -0.2, "HSE06": -0.2}, "from the interior of GaP": {"r2SCAN": -1.6, "HSE06": -1.59}}, "band_offset_shift_eV": {"r2SCAN": 0.05, "HSE06": 0.06}, "lowest_site_at_the_interface": {"relaxed_in": "r2SCAN", "place": "the interface", "sort": "as an interstitial", "height_over_the_boundary_A": -0.1, "neighbours": "2 Si at 1.61 to 1.66 Å"}, "partition_energy_eV": {"inside GaP less inside Si": {"r2SCAN": 1.4, "HSE06": 1.39}}, "band_offsets_eV": {"r2SCAN": {"clean": {"valence": -0.71, "conduction": 0.36}, "doped": {"valence": -0.66, "conduction": 0.41}}, "HSE06": {"clean": {"valence": -0.76, "conduction": 0.32}, "doped": {"valence": -0.7, "conduction": 0.38}}}, "at_a_lower_density_in_r2SCAN": {"dopant_density_in_1e14_per_cm2": 0.84, "segregation_energy_eV": {"from the interior of Si": -0.1, "from the interior of GaP": -1.58}, "band_offset_shift_eV": 0.01, "neighbours_at_the_interface": "2 Si at 1.60 to 1.64 Å"}, "sites": [{"relaxed_in": "r2SCAN", "place": "the interior of Si", "sort": "as an interstitial", "height_over_the_boundary_A": -16.1, "neighbours": "2 Si at 1.62 to 1.63 Å", "counts_as_the_interface": false, "energy_eV": {"r2SCAN": 0.2, "HSE06": 0.2}}, {"relaxed_in": "r2SCAN", "place": "the interior of Si", "sort": "as an interstitial", "height_over_the_boundary_A": -13.3, "neighbours": "2 Si at 1.62 to 1.63 Å", "counts_as_the_interface": false, "energy_eV": {"r2SCAN": 0.21}}, {"relaxed_in": "r2SCAN", "place": "the interface", "sort": "as an interstitial", "height_over_the_boundary_A": -3.7, "neighbours": "2 Si at 1.62 to 1.63 Å", "counts_as_the_interface": true, "energy_eV": {"r2SCAN": 0.18}, "band_offset_shift_eV": {"r2SCAN": -0.06}}, {"relaxed_in": "r2SCAN", "place": "the interface", "sort": "as an interstitial", "height_over_the_boundary_A": -1.6, "neighbours": "2 Si at 1.63 Å", "counts_as_the_interface": true, "energy_eV": {"r2SCAN": 0.26}, "band_offset_shift_eV": {"r2SCAN": 0.06}}, {"relaxed_in": "r2SCAN", "place": "the interface", "sort": "as an interstitial", "height_over_the_boundary_A": -0.1, "neighbours": "2 Si at 1.61 to 1.66 Å", "counts_as_the_interface": true, "energy_eV": {"r2SCAN": 0.0, "HSE06": 0.0}, "band_offset_shift_eV": {"r2SCAN": 0.05, "HSE06": 0.06}}, {"relaxed_in": "r2SCAN", "place": "the interface", "sort": "as an interstitial", "height_over_the_boundary_A": 0.0, "neighbours": "1 Si at 1.62 Å and 1 Ga at 1.80 Å", "counts_as_the_interface": true, "energy_eV": {"r2SCAN": 0.86}, "band_offset_shift_eV": {"r2SCAN": 0.12}}, {"relaxed_in": "r2SCAN", "place": "the interior of GaP", "sort": "as an interstitial", "height_over_the_boundary_A": 11.1, "neighbours": "1 P at 1.58 Å and 1 Ga at 1.82 Å", "counts_as_the_interface": false, "energy_eV": {"r2SCAN": 1.67}}, {"relaxed_in": "r2SCAN", "place": "the interior of GaP", "sort": "as an interstitial", "height_over_the_boundary_A": 12.2, "neighbours": "1 P at 1.58 Å and 1 Ga at 1.83 Å", "counts_as_the_interface": false, "energy_eV": {"r2SCAN": 1.6, "HSE06": 1.59}}], "change_in_an_electrons_potential_energy": {"about": "In r²SCAN, with the dopant on that lowest site: the median over the other atoms in slices of 4 Å, against the deep atoms of Si.", "height_over_the_boundary_A": [-25, -22, -18, -14, -10, -5, -2, 2, 5, 10, 14, 18, 22, 26], "eV": [0.01, 0.01, 0.0, 0.0, 0.0, -0.02, -0.04, 0.01, 0.03, 0.02, 0.02, 0.02, 0.01, 0.01]}, "structures": {"about": "Cartesian positions in Å, both relaxed in r²SCAN. The doped one has the lowest site at the interface, and began from PET-MAD's relaxed structure. Atoms count from 1.", "cell": [[7.6995, 0.0, 0.0], [0.0, 7.6995, 0.0], [0.0, 0.0, 54.4692]], "boundary_z": 26.53, "clean": ["Si 1.954 0.000 0.697", "Si 5.804 3.850 0.697", "Si 5.744 0.000 0.697", "Si 1.895 3.850 0.697", "Si 1.924 1.925 2.053", "Si 5.774 5.775 2.053", "Si 1.924 5.775 2.053", "Si 5.774 1.925 2.053", "Si 3.849 1.946 3.414", "Si -0.001 5.796 3.414", "Si 3.849 5.754 3.414", "Si -0.001 1.904 3.415", "Si -0.001 0.000 4.793", "Si 3.849 3.850 4.792", "Si 3.849 0.000 4.757", "Si -0.001 3.850 4.757", "Si 1.932 0.000 6.136", "Si 5.782 3.850 6.136", "Si 5.766 0.000 6.136", "Si 1.917 3.850 6.136", "Si 1.924 1.925 7.497", "Si 5.774 5.775 7.497", "Si 1.924 5.775 7.497", "Si 5.774 1.925 7.497", "Si 3.849 1.928 8.858", "Si -0.001 5.778 8.858", "Si 3.849 5.772 8.858", "Si -0.001 1.922 8.857", "Si -0.001 0.000 10.221", "Si 3.849 3.850 10.221", "Si 3.849 0.000 10.216", "Si -0.001 3.850 10.216", "Si 1.925 0.000 11.580", "Si 5.775 3.850 11.580", "Si 5.773 0.000 11.580", "Si 1.923 3.850 11.580", "Si 1.924 1.925 12.941", "Si 5.774 5.775 12.941", "Si 1.924 5.775 12.941", "Si 5.774 1.925 12.941", "Si 3.849 1.924 14.302", "Si -0.001 5.774 14.302", "Si 3.849 5.775 14.302", "Si -0.001 1.926 14.302", "Si -0.001 0.000 15.661", "Si 3.849 3.850 15.661", "Si 3.848 0.000 15.665", "Si -0.001 3.850 15.665", "Si 1.921 0.000 17.024", "Si 5.771 3.850 17.024", "Si 5.776 0.000 17.024", "Si 1.927 3.850 17.024", "Si 1.924 1.925 18.385", "Si 5.774 5.775 18.385", "Si 1.924 5.775 18.385", "Si 5.773 1.925 18.385", "Si 3.849 1.917 19.746", "Si -0.001 5.767 19.746", "Si 3.849 5.783 19.746", "Si -0.001 1.933 19.746", "Si -0.001 0.000 21.089", "Si 3.849 3.850 21.089", "Si 3.849 0.000 21.125", "Si -0.001 3.850 21.125", "Si 1.903 0.000 22.467", "Si 5.753 3.850 22.467", "Si 5.795 0.000 22.467", "Si 1.945 3.850 22.467", "Si 1.924 1.925 23.829", "Si 5.774 5.774 23.829", "Si 1.924 5.775 23.829", "Si 5.774 1.925 23.829", "Si 3.849 1.894 25.184", "Si 0.000 5.745 25.184", "Si 3.849 5.803 25.184", "Si -0.001 1.954 25.185", "Ga -0.001 0.000 26.506", "Ga 3.849 3.849 26.506", "Si 3.849 -0.001 26.549", "Si 0.000 3.850 26.549", "P 1.971 0.000 27.891", "P 5.821 3.850 27.890", "P 5.727 0.000 27.891", "P 1.877 3.849 27.891", "Ga 1.924 1.924 29.258", "Ga 5.774 5.775 29.259", "Ga 1.925 5.774 29.259", "Ga 5.774 1.925 29.258", "P 3.849 1.945 30.623", "P 0.000 5.795 30.623", "P 3.850 5.754 30.623", "P -0.001 1.904 30.623", "Ga 0.000 0.000 32.006", "Ga 3.849 3.850 32.006", "Ga 3.849 0.000 31.971", "Ga 0.000 3.850 31.971", "P 1.932 0.000 33.353", "P 5.782 3.850 33.353", "P 5.767 0.000 33.353", "P 1.917 3.850 33.353", "Ga 1.925 1.925 34.718", "Ga 5.774 5.775 34.718", "Ga 1.925 5.775 34.718", "Ga 5.774 1.925 34.718", "P 3.850 1.927 36.082", "P 0.000 5.777 36.082", "P 3.849 5.773 36.082", "P 0.000 1.923 36.082", "Ga 0.000 0.000 37.448", "Ga 3.849 3.850 37.448", "Ga 3.850 0.000 37.445", "Ga 0.000 3.850 37.445", "P 1.925 0.000 38.811", "P 5.775 3.850 38.811", "P 5.774 0.000 38.811", "P 1.924 3.850 38.811", "Ga 1.924 1.925 40.176", "Ga 5.774 5.775 40.176", "Ga 1.924 5.775 40.176", "Ga 5.774 1.925 40.176", "P 3.849 1.925 41.540", "P 0.000 5.774 41.540", "P 3.849 5.775 41.540", "P 0.000 1.926 41.540", "Ga -0.001 0.000 42.903", "Ga 3.849 3.850 42.903", "Ga 3.849 0.000 42.906", "Ga 0.000 3.850 42.906", "P 1.922 0.000 44.269", "P 5.772 3.850 44.269", "P 5.776 0.000 44.269", "P 1.926 3.850 44.269", "Ga 1.924 1.925 45.634", "Ga 5.774 5.775 45.634", "Ga 1.924 5.775 45.634", "Ga 5.774 1.925 45.634", "P 3.849 1.918 46.998", "P -0.001 5.767 46.998", "P 3.849 5.783 46.998", "P -0.001 1.933 46.998", "Ga 0.000 0.000 48.345", "Ga 3.849 3.850 48.345", "Ga 3.849 0.000 48.380", "Ga -0.001 3.850 48.380", "P 1.904 0.000 49.728", "P 5.753 3.850 49.728", "P 5.794 0.000 49.728", "P 1.945 3.850 49.728", "Ga 1.924 1.925 51.093", "Ga 5.774 5.775 51.093", "Ga 1.924 5.775 51.093", "Ga 5.774 1.925 51.092", "P 3.849 1.878 52.460", "P -0.001 5.728 52.461", "P 3.849 5.822 52.461", "P -0.001 1.972 52.460", "Ga -0.001 0.001 53.845", "Ga 3.849 3.850 53.845", "Si 3.849 0.000 53.802", "Si -0.001 3.850 53.802"], "doped": ["Si 1.953 -0.002 0.707", "Si 5.802 3.848 0.707", "Si 5.743 -0.002 0.707", "Si 1.893 3.848 0.707", "Si 1.923 1.921 2.061", "Si 5.773 5.771 2.060", "Si 1.923 5.771 2.060", "Si 5.773 1.921 2.061", "Si 3.848 1.935 3.420", "Si -0.002 5.784 3.420", "Si 3.848 5.742 3.419", "Si -0.002 1.893 3.420", "Si -0.002 -0.014 4.796", "Si 3.848 3.836 4.796", "Si 3.848 -0.014 4.760", "Si -0.002 3.836 4.760", "Si 1.931 -0.021 6.137", "Si 5.780 3.829 6.137", "Si 5.764 -0.021 6.137", "Si 1.915 3.829 6.137", "Si 1.923 1.901 7.496", "Si 5.772 5.751 7.496", "Si 1.923 5.751 7.496", "Si 5.772 1.901 7.496", "Si 3.848 1.897 8.855", "Si -0.002 5.747 8.855", "Si 3.848 5.741 8.856", "Si -0.002 1.891 8.854", "Si -0.002 -0.033 10.215", "Si 3.848 3.817 10.217", "Si 3.848 -0.033 10.212", "Si -0.002 3.816 10.210", "Si 1.923 -0.040 11.573", "Si 5.774 3.809 11.573", "Si 5.773 -0.040 11.573", "Si 1.921 3.809 11.573", "Si 1.922 1.882 12.933", "Si 5.774 5.732 12.930", "Si 1.921 5.732 12.930", "Si 5.774 1.882 12.933", "Si 3.848 1.873 14.290", "Si -0.002 5.725 14.292", "Si 3.848 5.724 14.285", "Si -0.002 1.877 14.294", "Si -0.002 -0.052 15.651", "Si 3.848 3.798 15.644", "Si 3.848 -0.057 15.647", "Si -0.002 3.800 15.655", "Si 1.924 -0.062 17.008", "Si 5.766 3.793 17.008", "Si 5.771 -0.062 17.008", "Si 1.929 3.793 17.008", "Si 1.931 1.863 18.362", "Si 5.769 5.713 18.372", "Si 1.926 5.713 18.372", "Si 5.765 1.863 18.362", "Si 3.848 1.859 19.735", "Si -0.002 5.688 19.726", "Si 3.848 5.724 19.740", "Si -0.002 1.850 19.702", "Si -0.002 -0.073 21.053", "Si 3.848 3.790 21.084", "Si 3.848 -0.056 21.118", "Si -0.002 3.750 21.081", "Si 1.888 -0.069 22.445", "Si 5.771 3.767 22.441", "Si 5.807 -0.069 22.445", "Si 1.924 3.767 22.441", "Si 1.898 1.848 23.819", "Si 5.806 5.697 23.790", "Si 1.889 5.697 23.790", "Si 5.797 1.848 23.819", "Si 3.847 1.644 25.114", "Si -0.002 5.746 25.215", "Si 3.847 5.400 25.032", "Si -0.002 1.945 25.203", "Ga -0.002 0.025 26.558", "Ga 3.848 3.553 26.481", "Si 3.848 0.152 26.842", "Si -0.002 3.852 26.571", "P 1.908 0.164 28.038", "P 5.799 3.904 27.889", "P 5.787 0.164 28.038", "P 1.897 3.903 27.890", "Ga 1.884 2.075 29.378", "Ga 5.759 5.850 29.275", "Ga 1.936 5.850 29.275", "Ga 5.811 2.076 29.378", "P 3.848 2.043 30.690", "P -0.002 5.856 30.644", "P 3.848 5.827 30.660", "P -0.002 2.032 30.758", "Ga -0.002 0.062 32.045", "Ga 3.848 3.942 32.070", "Ga 3.848 0.077 32.011", "Ga -0.002 3.970 32.071", "P 1.931 0.070 33.396", "P 5.772 3.942 33.426", "P 5.765 0.070 33.396", "P 1.924 3.942 33.426", "Ga 1.922 1.997 34.762", "Ga 5.766 5.861 34.783", "Ga 1.929 5.861 34.782", "Ga 5.773 1.997 34.762", "P 3.848 1.992 36.126", "P -0.002 5.851 36.136", "P 3.848 5.850 36.146", "P -0.002 1.989 36.126", "Ga -0.002 0.070 37.498", "Ga 3.848 3.914 37.493", "Ga 3.848 0.074 37.501", "Ga -0.002 3.916 37.488", "P 1.922 0.063 38.860", "P 5.774 3.908 38.854", "P 5.773 0.063 38.860", "P 1.922 3.908 38.854", "Ga 1.922 1.984 40.220", "Ga 5.773 5.831 40.216", "Ga 1.923 5.831 40.216", "Ga 5.774 1.984 40.220", "P 3.848 1.975 41.580", "P -0.002 5.823 41.578", "P 3.848 5.824 41.578", "P -0.002 1.976 41.582", "Ga -0.002 0.046 42.938", "Ga 3.848 3.898 42.939", "Ga 3.848 0.047 42.941", "Ga -0.002 3.898 42.944", "P 1.921 0.039 44.302", "P 5.770 3.889 44.303", "P 5.775 0.039 44.302", "P 1.925 3.889 44.303", "Ga 1.923 1.961 45.663", "Ga 5.773 5.812 45.664", "Ga 1.923 5.812 45.664", "Ga 5.773 1.961 45.663", "P 3.848 1.945 47.025", "P -0.002 5.796 47.025", "P 3.848 5.811 47.026", "P -0.002 1.961 47.025", "Ga -0.002 0.026 48.369", "Ga 3.848 3.876 48.369", "Ga 3.848 0.026 48.405", "Ga -0.002 3.876 48.404", "P 1.902 0.018 49.749", "P 5.752 3.868 49.749", "P 5.793 0.018 49.749", "P 1.944 3.868 49.749", "Ga 1.923 1.940 51.110", "Ga 5.773 5.790 51.110", "Ga 1.923 5.790 51.110", "Ga 5.773 1.940 51.110", "P 3.848 1.886 52.475", "P -0.002 5.735 52.475", "P 3.848 5.829 52.475", "P -0.002 1.979 52.475", "Ga -0.002 0.005 53.857", "Ga 3.848 3.855 53.857", "Si 3.848 0.005 53.814", "Si -0.002 3.855 53.814", "O 3.848 -1.406 26.427"]}, "run_times": ["r²SCAN relaxation in our DFT code, 36 runs (160 to 321 atoms): 74 to 729 s each on 16 vCPUs (AMD EPYC, Intel Xeon).", "search of the dopant's sites with the learned potential PET-MAD (160 atoms): 359 s on 16 vCPUs (AMD EPYC).", "r²SCAN single point in our DFT code, 17 runs (160 to 161 atoms): 34 to 476 s each on 16 vCPUs (AMD EPYC).", "run in our DFT code that needed a larger machine (160 atoms): 222 s on 16 vCPUs (AMD EPYC).", "HSE06 single point in our DFT code (160 atoms): 172 s on 60 vCPUs (Intel Xeon).", "HSE06 single point in our DFT code, 3 runs (161 atoms): 150 to 177 s each on 32 vCPUs (AMD EPYC).", "HSE06 single point in our DFT code, 4 runs (160 to 161 atoms): 110 to 179 s each on 16 vCPUs (AMD EPYC).", "r²SCAN single point in our DFT code (320 atoms): 264 s on 60 vCPUs (Intel Xeon).", "r²SCAN single point in our DFT code, 3 runs (321 atoms): 352 to 432 s each on 32 vCPUs (AMD EPYC).", "r²SCAN band edges of a bulk crystal in our DFT code, 4 runs (2 atoms): 4 to 9 s each on 16 vCPUs (AMD EPYC).", "HSE06 band edges of a bulk crystal in our DFT code, 2 runs (2 atoms): 6 to 13 s each on 16 vCPUs (AMD EPYC)."]}